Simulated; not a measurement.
{"material": "amorphous SiO₂/largely crystalline HfO₂ with an oxide layer of 75% V and 25% Ca", "family": "dipole layers between amorphous silica and largely crystalline hafnia", "design": {"dopant": "Ca", "codopant": "V", "share": 75}, "added_cations_1e14_per_cm2": {"Ca": 1.81, "V": 5.44}, "method": "Learned potentials made this structure. NEP89 quenched the two films, and PET-MAD relaxed them, and then, with every mass set to 25 u, melted the middle of the stack at 5000 K, held it at 3200 K for 4.5 ps, cooled it to 1400 K in 9 ps and then to 100 K, and relaxed it. r²SCAN at 500 eV (PAW, Γ point, dipole correction) then relaxed it for up to 12 steps, towards 0.12 eV/Å. Atoms tagged 0 stayed where the potentials put them, and those tagged 2 moved as one body. The undoped stacks' and crystalline oxides' values were calculated beforehand in the DFT code, with the same PAW files. A threshold shift is the vacuum step of a blank, which is the same stack with a layer of HfO₂, less this stack's.", "check_against_measurements": "This method missed its check: for six elements, differences between mean shifts were 0.32 V off, where 0.25 was allowed and predicting no change gives 0.44. That supports a large change's direction, and not its size. The other quantities are unchecked. No measured shift was compared for Ca. No measured shift was compared for V.", "limits": "There is no silicon channel, gate metal or fixed charge, and the layer was put at the interface by hand. The potentials have no explicit long-range electrostatics. PET-MAD's energies favour large dipoles more than r²SCAN's do, so it probably exaggerates differences between layers. The slab's free faces can set its gap. The melt's height is fixed by an assumed volume for each oxide, which the added thickness mostly repeats.", "note": "This is one small glass. Its step scatters from glass to glass by 0.6 to 1.2 V, depending on the layer, so only the mean of many is a prediction. A state's shares are as the DFT code divides it among the atoms, and another division would give other shares.", "zero_of_the_shifts": "The blank only adds HfO₂ to HfO₂, which should shift nothing, yet its vacuum step lies 0.26 ± 0.05 V from that of the stack with no layer, for an unknown cause. So the zero of these shifts is unsure by about that much, and those from the blank were mostly more negative than the measured ones.", "threshold_shift_of_all_cells_V": {"mean": -0.392, "standard_error": 0.072, "cells": 125, "mean_from_the_stack_with_no_layer": -0.116}, "r2SCAN": {"vacuum_step_hafnia_less_silica_eV": -2.577, "slab_gap_eV": 0.825, "highest_filled_state_shares": {"O": 0.94, "Si": 0.03, "Hf": 0.0, "V": 0.02, "Ca": 0.01}, "lowest_empty_state_shares": {"O": 0.26, "Si": 0.01, "Hf": 0.02, "V": 0.71, "Ca": 0.0}, "threshold_shift_V": 1.661, "largest_force_left_eV_per_angstrom": 0.1, "dopants": {"Ca": {"effective_coordination_number": 3.69, "oxygen_bond_angstrom": 2.222, "share_of_its_oxygens_on_Si": 0.62, "share_of_its_oxygens_on_Hf": 0.0}, "V": {"effective_coordination_number": 3.88, "oxygen_bond_angstrom": 1.723, "share_of_its_oxygens_on_Si": 0.28, "share_of_its_oxygens_on_Hf": 0.52}}, "Si_O_Si_bridges": 43, "oxygens_on_one_Si": 10, "O_O_bonds": 0}, "structure_from_the_learned_potentials": {"cell_angstrom": [10.5, 10.5, 30.0], "elements": "O O O O O O O O O O Si O O Si O Si O Si Si Si O O Si O Si Si O O O O O O O O O Si Si Si Si O O O O Si Si Si Si O O O O O O Si O Si Si Si O Si Si O O O Si O O O O O O O O O Hf O O Hf O O O O Hf Hf O Hf Hf O O O O O O O Hf Hf Hf O O O Hf O O O O Hf O O O O O Hf Hf O O O O Hf O O O Hf Hf O O Hf Hf O O O Hf O Hf O O Hf Hf O Hf O Hf O O O V O O O O O V V V O Ca O O O O O O V O V O Ca O O O", "tags": "1111110101100110011011001100011111101000000011001010110101000101010000002122121222221111211211111221122111122212122222112121221122222111112122111111111111111111111111111", "positions_angstrom": [[9.95, 5.287, 11.123], [9.914, 7.466, 12.553], [7.649, 8.998, 16.145], [1.093, 0.498, 10.233], [5.948, 7.452, 17.943], [8.022, 3.657, 12.418], [4.453, 9.65, 6.833], [7.689, 9.876, 19.013], [8.537, 1.467, 6.384], [8.348, 7.198, 10.444], [0.334, 6.159, 12.182], [7.376, 3.233, 5.071], [0.946, 4.693, 7.073], [10.328, 4.145, 14.372], [6.339, 0.196, 10.758], [6.876, 3.673, 8.995], [5.668, 2.308, 6.596], [7.825, 10.365, 11.482], [1.117, 2.172, 10.411], [7.638, 4.477, 6.112], [7.564, 4.694, 10.022], [6.972, 2.13, 9.441], [7.037, 1.801, 5.856], [3.736, 7.984, 8.892], [9.154, 2.49, 12.268], [10.302, 10.259, 9.586], [4.227, 7.091, 6.485], [0.634, 2.072, 6.665], [2.06, 8.692, 6.966], [9.741, 8.296, 18.06], [10.176, 2.73, 13.554], [1.747, 6.579, 11.582], [3.559, 4.861, 13.049], [10.04, 2.486, 10.915], [9.06, 9.965, 10.553], [10.15, 5.696, 7.097], [8.356, 7.561, 12.026], [1.544, 3.213, 7.402], [5.978, 0.838, 9.243], [6.539, 0.26, 5.479], [0.088, 8.867, 8.799], [5.784, 6.479, 8.462], [7.687, 3.846, 7.61], [4.573, 2.698, 7.722], [5.942, 5.56, 15.531], [4.937, 7.172, 9.683], [0.469, 8.68, 7.217], [9.09, 5.178, 5.972], [4.666, 4.876, 16.192], [5.279, 3.87, 8.637], [5.852, 9.73, 14.258], [10.352, 9.984, 6.441], [2.142, 2.563, 11.525], [6.187, 8.73, 15.472], [9.738, 0.863, 8.571], [7.699, 4.872, 13.43], [5.798, 6.813, 6.854], [8.829, 5.715, 10.017], [4.536, 1.378, 8.678], [9.944, 0.983, 6.971], [3.575, 8.362, 7.303], [3.938, 7.514, 12.912], [6.461, 5.6, 6.025], [8.884, 4.827, 14.56], [6.073, 9.755, 6.696], [6.294, 4.73, 14.193], [9.519, 5.755, 8.59], [6.605, 8.215, 6.544], [3.15, 3.108, 7.061], [6.627, 10.364, 8.112], [1.504, 2.949, 8.99], [10.481, 7.232, 6.7], [4.581, 1.343, 23.111], [5.005, 9.386, 16.465], [1.079, 8.064, 24.501], [1.076, 9.318, 22.918], [9.91, 7.985, 21.078], [6.328, 5.479, 23.401], [4.661, 4.928, 19.145], [1.081, 6.592, 23.113], [6.327, 4.105, 24.871], [8.075, 9.32, 22.918], [9.828, 5.481, 23.401], [4.58, 2.812, 24.503], [6.341, 7.915, 21.178], [1.099, 3.737, 20.885], [6.198, 1.206, 19.481], [0.741, 3.819, 15.686], [8.078, 6.595, 23.111], [6.346, 5.118, 21.319], [2.875, 10.002, 21.289], [1.082, 4.066, 22.921], [9.462, 0.379, 17.409], [6.292, 10.493, 21.182], [2.86, 6.107, 19.164], [1.034, 9.302, 20.732], [9.984, 1.247, 19.318], [2.83, 1.665, 24.928], [2.828, 4.106, 24.879], [1.018, 0.051, 19.258], [8.071, 3.613, 20.861], [9.824, 1.666, 24.928], [2.83, 6.916, 24.929], [6.225, 2.61, 20.986], [4.497, 2.276, 19.134], [6.255, 6.387, 19.787], [1.074, 5.115, 19.431], [6.328, 9.356, 24.876], [8.079, 1.348, 23.102], [4.579, 6.594, 23.109], [4.289, 7.458, 19.879], [9.826, 0.23, 23.402], [4.423, 3.65, 20.811], [6.327, 6.914, 24.928], [9.828, 6.916, 24.927], [4.585, 9.319, 22.916], [4.576, 4.067, 22.92], [2.828, 0.23, 23.401], [2.926, 5.255, 21.174], [9.921, 2.621, 20.946], [1.078, 1.343, 23.118], [4.672, 9.153, 20.897], [4.58, 8.064, 24.501], [9.701, 5.203, 21.167], [2.829, 9.357, 24.87], [8.078, 2.814, 24.497], [4.262, 3.302, 17.341], [4.857, 9.941, 19.019], [8.079, 4.072, 22.915], [6.333, 1.663, 24.925], [8.078, 8.064, 24.502], [9.827, 4.108, 24.872], [6.331, 0.227, 23.4], [2.705, 2.662, 21.003], [9.687, 10.475, 21.102], [10.075, 6.592, 19.596], [8.117, 8.895, 20.84], [8.034, 2.031, 19.383], [1.078, 2.816, 24.505], [2.49, 4.488, 17.596], [2.829, 5.478, 23.406], [9.824, 9.357, 24.873], [1.469, 7.568, 19.724], [0.582, 2.833, 18.596], [7.623, 3.878, 17.544], [3.259, 7.516, 17.594], [6.314, 2.739, 17.456], [5.929, 7.158, 15.221], [7.596, 6.342, 12.77], [6.195, 1.885, 14.599], [4.622, 8.457, 17.917], [0.705, 4.204, 17.466], [4.99, 0.889, 14.816], [9.028, 3.262, 17.041], [2.735, 2.87, 13.486], [8.094, 7.156, 19.627], [0.674, 5.184, 13.457], [7.655, 8.995, 12.368], [4.286, 5.944, 10.566], [10.24, 5.564, 17.55], [4.046, 0.946, 13.433], [8.645, 9.432, 17.566], [5.658, 8.176, 10.634], [3.427, 6.185, 12.084], [7.699, 4.684, 19.153], [4.825, 9.412, 12.193], [8.299, 1.109, 12.393], [7.177, 5.259, 16.596], [3.95, 1.837, 16.042]]}, "structure_after_r2SCAN": {"cell_angstrom": [10.5, 10.5, 30.0], "elements": "O O O O O O O O O O Si O O Si O Si O Si Si Si O O Si O Si Si O O O O O O O O O Si Si Si Si O O O O Si Si Si Si O O O O O O Si O Si Si Si O Si Si O O O Si O O O O O O O O O Hf O O Hf O O O O Hf Hf O Hf Hf O O O O O O O Hf Hf Hf O O O Hf O O O O Hf O O O O O Hf Hf O O O O Hf O O O Hf Hf O O Hf Hf O O O Hf O Hf O O Hf Hf O Hf O Hf O O O V O O O O O V V V O Ca O O O O O O V O V O Ca O O O", "tags": "1111110101100110011011001100011111101000000011001010110101000101010000002122121222221111211211111221122111122212122222112121221122222111112122111111111111111111111111111", "positions_angstrom": [[9.864, 5.23, 11.19], [9.625, 7.302, 12.766], [6.84, 8.542, 16.39], [1.013, 0.531, 10.283], [5.085, 6.867, 18.105], [7.803, 3.596, 12.38], [4.453, 9.65, 6.833], [6.808, 9.351, 19.184], [8.537, 1.467, 6.384], [8.305, 7.155, 10.512], [0.131, 6.077, 12.354], [7.376, 3.233, 5.071], [0.946, 4.693, 7.073], [9.991, 4.039, 14.44], [6.3, 0.131, 10.72], [6.876, 3.673, 8.995], [5.668, 2.308, 6.596], [7.776, 10.29, 11.45], [1.004, 2.211, 10.408], [7.638, 4.477, 6.112], [7.547, 4.696, 10.019], [6.968, 2.128, 9.462], [7.037, 1.801, 5.856], [3.736, 7.984, 8.892], [8.983, 2.468, 12.214], [10.269, 10.25, 9.592], [4.227, 7.091, 6.485], [0.634, 2.072, 6.665], [2.06, 8.692, 6.966], [8.934, 7.86, 18.35], [9.929, 2.679, 13.55], [1.521, 6.594, 11.773], [3.441, 5.002, 13.133], [9.903, 2.5, 10.881], [9.024, 9.897, 10.545], [10.15, 5.696, 7.097], [8.124, 7.455, 12.095], [1.544, 3.213, 7.402], [5.978, 0.838, 9.243], [6.539, 0.26, 5.479], [0.088, 8.867, 8.799], [5.784, 6.479, 8.462], [7.687, 3.846, 7.61], [4.573, 2.698, 7.722], [5.428, 5.22, 15.497], [4.894, 7.124, 9.682], [0.469, 8.68, 7.217], [9.09, 5.178, 5.972], [4.138, 4.499, 16.13], [5.279, 3.87, 8.637], [5.285, 9.514, 14.486], [10.352, 9.984, 6.441], [1.963, 2.662, 11.56], [5.43, 8.35, 15.59], [9.738, 0.863, 8.571], [7.384, 4.765, 13.416], [5.798, 6.813, 6.854], [8.819, 5.7, 10.023], [4.536, 1.378, 8.678], [9.944, 0.983, 6.971], [3.575, 8.362, 7.303], [3.757, 7.619, 12.83], [6.461, 5.6, 6.025], [8.545, 4.737, 14.574], [6.073, 9.755, 6.696], [5.979, 4.481, 14.166], [9.519, 5.755, 8.59], [6.605, 8.215, 6.544], [3.15, 3.108, 7.061], [6.627, 10.364, 8.112], [1.504, 2.949, 8.99], [10.481, 7.232, 6.7], [3.732, 0.717, 23.273], [4.154, 8.762, 16.56], [0.23, 7.438, 24.662], [0.227, 8.692, 23.079], [9.059, 7.42, 21.292], [5.478, 4.854, 23.562], [3.892, 4.425, 19.266], [0.232, 5.967, 23.274], [5.478, 3.479, 25.032], [7.226, 8.694, 23.079], [8.979, 4.856, 23.562], [3.731, 2.187, 24.664], [5.505, 7.36, 21.357], [0.352, 3.143, 20.995], [5.432, 0.61, 19.718], [0.152, 3.614, 15.874], [7.229, 5.97, 23.272], [5.499, 4.525, 21.454], [2.02, 9.419, 21.46], [0.232, 3.441, 23.082], [8.611, -0.073, 17.608], [5.441, 9.899, 21.381], [2.024, 5.568, 19.315], [0.17, 8.745, 20.893], [9.226, 0.776, 19.436], [1.981, 1.039, 25.09], [1.979, 3.48, 25.04], [0.198, -0.477, 19.443], [7.267, 3.047, 21.002], [8.974, 1.041, 25.089], [1.981, 6.291, 25.09], [5.416, 2.011, 21.211], [3.918, 1.814, 19.123], [5.419, 5.866, 19.965], [0.226, 4.571, 19.57], [5.479, 8.731, 25.038], [7.23, 0.722, 23.264], [3.729, 5.969, 23.271], [3.442, 6.855, 20.119], [8.977, -0.396, 23.563], [3.664, 3.088, 20.912], [5.478, 6.288, 25.089], [8.979, 6.29, 25.088], [3.735, 8.694, 23.077], [3.726, 3.442, 23.081], [1.979, -0.395, 23.562], [2.082, 4.631, 21.311], [9.12, 2.082, 21.114], [0.228, 0.717, 23.279], [3.808, 8.567, 21.052], [3.731, 7.438, 24.662], [8.853, 4.641, 21.349], [1.98, 8.732, 25.031], [7.229, 2.188, 24.658], [3.637, 3.029, 17.4], [4.034, 9.358, 19.174], [7.229, 3.446, 23.076], [5.484, 1.038, 25.087], [7.228, 7.439, 24.663], [8.978, 3.482, 25.034], [5.482, -0.398, 23.562], [1.969, 2.064, 21.073], [8.836, 9.911, 21.27], [9.218, 6.045, 19.818], [7.279, 8.351, 21.004], [7.216, 1.477, 19.557], [0.229, 2.19, 24.666], [1.783, 3.993, 17.797], [1.98, 4.852, 23.567], [8.974, 8.732, 25.034], [0.621, 7.003, 19.93], [-0.089, 2.315, 18.833], [7.067, 3.647, 17.594], [2.4, 7.003, 17.799], [5.738, 2.655, 17.444], [5.284, 6.806, 15.187], [7.255, 6.257, 12.785], [6.126, 1.607, 14.915], [3.796, 7.92, 18.031], [-0.125, 3.761, 17.65], [4.756, 0.819, 14.802], [8.526, 2.876, 17.296], [2.715, 2.96, 13.45], [7.254, 6.646, 19.789], [0.446, 5.088, 13.637], [7.521, 8.96, 12.39], [4.091, 5.965, 10.549], [9.465, 5.165, 17.724], [4.13, 1.101, 13.281], [7.838, 8.958, 17.779], [5.662, 8.048, 10.682], [3.248, 6.253, 12.079], [6.979, 4.2, 19.296], [4.848, 9.387, 12.156], [8.193, 1.054, 12.35], [6.657, 5.026, 16.621], [3.58, 1.642, 15.949]]}, "run_times": ["melt and quench of 2 cells with the learned potential PET-MAD, 64 runs (169 atoms): 3,159 to 12,857 s each on 4 vCPUs (AMD EPYC, Intel Xeon).", "r²SCAN relaxation, 128 runs (169 atoms): 112 to 1,063 s each on 16 vCPUs (AMD EPYC, Intel Xeon).", "HSE06 single point, 4 runs (169 atoms): 953 to 1,256 s each on 16 vCPUs (AMD EPYC, Intel Xeon)."]}